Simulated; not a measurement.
{"formula": "Mg2CoIrAs2", "space_group": "Ibam", "property": "electric field gradients and quadrupole couplings", "method": {"name": "r²SCAN", "program": "dft", "known_error": "These runs use the DFT code's usual PAW data, as the ground state did."}, "notes": ["The gradients are for atoms at rest. Vzz is the tensor's principal value of largest size. A coupling is the size of eQVzz/h, for the isotope's tabulated quadrupole moment Q (Stone, IAEA, INDC(NDS)-0833, 2021).", "Spin–orbit coupling is left out, which can move the gradients at and beside Ir. In our tests it moved some heavy elements' by next to nothing, and Bi's in Bi₂Se₃ by over half.", "The gradients are those of the magnetic state, whose order, uneven filling of the orbitals or slight distortion can give a site a gradient or an asymmetry that the structure's symmetry forbids. Where it makes a site's atoms differ, the largest is given. An NQR line leaves out the hyperfine field of that order, which would split it.", "The remaining notes are on the crystal's structure and ground state.", "r²SCAN puts the magnetic metals Cr, Fe and Co too low in energy beside many of their compounds, so one that has been made can seem unstable, most of all where that element is among its competing phases.", "r²SCAN can give a metal moments that are too large, or that the real one lacks, and can choose the wrong order."], "caution": "Some of these results are doubtful; see the notes after them.", "values": {"sites": {"Mg": {"Vzz_1e21_V_per_m2": -1.46, "asymmetry": 0.02, "isotope": "25Mg", "quadrupole_coupling_size_MHz": 7.04, "highest_NQR_line_MHz": 2.11}, "Co": {"Vzz_1e21_V_per_m2": -1.44, "asymmetry": 0.94, "isotope": "59Co", "quadrupole_coupling_size_MHz": 14.6, "highest_NQR_line_MHz": 2.83}, "Ir": {"Vzz_1e21_V_per_m2": -0.3, "asymmetry": 0.98, "isotope": "191Ir", "quadrupole_coupling_size_MHz": 5.91, "highest_NQR_line_MHz": 3.4}, "As": {"Vzz_1e21_V_per_m2": -11.7, "asymmetry": 0.01, "isotope": "75As", "quadrupole_coupling_size_MHz": 88.3, "highest_NQR_line_MHz": 44.1}}}, "structure": {"cell": {"a": 5.77, "b": 11.93, "c": 5.694}, "sites": [["Mg", "8j", 0.2445, 0.345, 0], ["Co", "4a", 0, 0, 0.25], ["Ir", "4b", 0.5, 0, 0.25], ["As", "8j", 0.2235, 0.12, 0]], "relaxed_in": "r²SCAN", "starting_structure": "a calculated one from the Alexandria database"}, "ground_state": {"method": "r²SCAN", "program": "dft", "energy_above_hull_meV_per_atom": 131, "magnetic_order": "antiferromagnetic", "kind_of_order_is_decided_in_this_method": false}, "notes_on_the_results": {"notes": ["At Ir, a coarser mesh of k-points changes the gradient by 22%.", "By Löwdin's projections in the DFT code, Ir's d orbitals hold 8.36 electrons, and dxy + dx²−y² − (dxz + dyz)/2 − dz² is +0.15, with z along the axis of Vzz. These counts move charge from anions to cations, so they compare only between sites with like neighbours, and to about 0.03 electron. A positive imbalance makes Vzz more positive, but uneven p orbitals, which aren't counted, often outweigh it.", "The gradient at Ir is less sure than the known error says.", "At Mg, Co and As, a coarser mesh of k-points may change the gradient by up to a quarter, or by 0.04 × 10²¹ V/m² where it is small.", "Where the asymmetry is near 1, Vzz's sign and axis say little.", "The remaining notes are on the crystal's structure and ground state.", "The magnetic order is undecided, since the lowest states are too close to rank with confidence."]}, "run_times": {"this_property": ["r²SCAN single point with electric field gradients (24 atoms, 486 k-points, spin-polarised): 4.7 min on 16 vCPUs (Intel Xeon).", "r²SCAN single point with electric field gradients on a coarser k-mesh as a check (24 atoms, 216 k-points, spin-polarised): 40 s on 16 vCPUs (Intel Xeon).", "r²SCAN single point (24 atoms, 288 k-points, spin-polarised): 2.3 min on 16 vCPUs (AMD EPYC).", "Together these used 2.0 vCPU-hours."]}}